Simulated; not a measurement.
{"formula": "Y3Fe7Ga2", "space_group": "R-3m", "property": "plasma frequency and Fermi velocity", "method": {"name": "r²SCAN", "program": "The DFT code and BoltzTraP2 26.3.1", "known_error": "In our tests on 28 metals, its plasma frequencies missed the measured ones by 13% in the median and were mostly too high, most of all in the magnets Fe and FeSn, at 1.7 and 2.6 times the measured."}, "notes": ["BoltzTraP2 interpolated the bands from 290 irreducible k-points. The sums over the Fermi surface are at 300 K, without spin–orbit coupling. The plasma frequency is Drude's, unscreened. All electrons are taken to have one mean free path λ, which isn't calculated. Correlations that make electrons heavier are left out.", "These are the figures of the magnetic order that is given, and can change much with that order.", "The remaining notes are on the crystal's structure and ground state.", "r²SCAN puts the magnetic metals Cr, Fe and Co too low in energy beside many of their compounds, so one that has been made can seem unstable, most of all where that element is among its competing phases.", "r²SCAN can give a metal moments that are too large, or that the real one lacks, and can choose the wrong order."], "values": {"plasma_frequency_eV": 3.23, "rms_fermi_velocity_1e5_m_per_s": 3.38, "resistivity_times_mean_free_path_1e-16_ohm_m2": 19.1, "lowest_plasma_frequency_eV": 2.92, "highest_plasma_frequency_eV": 3.78, "resistivity_times_mean_free_path_along_best_axis_1e-16_ohm_m2": 17.3, "resistivity_times_mean_free_path_along_worst_axis_1e-16_ohm_m2": 20.1, "spin_polarisation_of_current_percent": 61}, "structure": {"cell": {"a": 5.232, "c": 24.616}, "sites": [["Y", "3a", 0, 0, 0], ["Y", "6c", 0, 0, 0.1411], ["Fe", "3b", 0, 0, 0.5], ["Fe", "18h", 0.1695, 0.8305, 0.2505], ["Ga", "6c", 0, 0, 0.3318]], "relaxed_in": "r²SCAN", "starting_structure": "a guess, made by putting other elements into a known structure and scaling its cell"}, "ground_state": {"method": "r²SCAN", "program": "dft", "energy_above_hull_meV_per_atom": 121, "magnetic_order": "ferromagnetic"}, "notes_on_the_results": {"notes": ["The plasma frequency is 2.92 eV in the ab plane and 3.78 along c, with a root mean square of 3.23.", "The resistivity times λ is 20.1 × 10⁻¹⁶ Ω m² in the ab plane and 17.3 along c, with a harmonic mean of 19.1.", "The mean plasma frequency is 2.90 eV for the majority spin and 1.43 eV for the minority spin, which add in squares. In these sums the two spins have 0.19 and 0.37 states per eV and atom, with root-mean-square velocities of 5.19 and 1.84 × 10⁵ m/s. With one relaxation time, the current's spin polarisation is 61%, in favour of the majority spin."]}, "run_times": {"this_property": ["r²SCAN single point with band energies, 5 runs (12 atoms, 512 k-points, spin-polarised): from 19 s (bands at 132 k-points) to 56 s (bands at 320 k-points) on 16 vCPUs, summing to 3.1 min.", "BoltzTraP2, band interpolation and Boltzmann transport, 3 runs (12 atoms, 14 bands): from 7 s (48 irreducible k-points) to 9 s (290 irreducible k-points) on 4 vCPUs (AMD EPYC), summing to 24 s.", "Together these used 51 vCPU-minutes."]}}